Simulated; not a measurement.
{"formula": "BiZn2VO6", "space_group": "P-1", "property": "point defect", "of": {"defect": "N on O's site", "site": ["O", "2i", 0.4448, 0.6222, 0.1944]}, "method": {"name": "HSE06 supercell at one k-point, with the atoms held where r²SCAN left them after a search in PBEsol, and corrected for its size", "program": "VASP 6.6.1, with our DFT code for the band gap and the permittivities, and pydefect 0.10.1 for the correction"}, "notes": ["Only the nearest neighbours are listed, so longer bonds may be left out.", "In such a compound of Bi and V, HSE06's gap may be too wide as well as too narrow, and the levels' depths err with it."], "caution": "Some of these results are doubtful; see the notes after them.", "values": {"host_band_gap_eV": 4.05, "stable_charges": [1, 0, -1], "transition_levels": [{"charges": "+1/0", "above_valence_band_eV": 0.52, "below_conduction_band_eV": 3.53}, {"charges": "0/-1", "above_valence_band_eV": 1.31, "below_conduction_band_eV": 2.74}]}, "structure": {"cell": {"a": 5.725, "b": 6.863, "c": 6.897, "alpha": 80.32, "beta": 79.11, "gamma": 80.56}, "sites": [["Bi", "2i", 0.2157, 0.2963, 0.2147], ["Zn", "2i", 0.2762, 0.9082, 0.5885], ["Zn", "2i", 0.2792, 0.3876, 0.6719], ["V", "2i", 0.2284, 0.8052, 0.1148], ["O", "2i", 0.009, 0.3131, 0.8941], ["O", "2i", 0.135, 0.6605, 0.6209], ["O", "2i", 0.1393, 0.9848, 0.279], ["O", "2i", 0.3373, 0.9058, 0.8823], ["O", "2i", 0.3581, 0.1904, 0.494], ["O", "2i", 0.4448, 0.6222, 0.1944]], "relaxed_in": "r²SCAN", "starting_structure": "a calculated one from the Materials Project"}, "ground_state": {"method": "r²SCAN", "program": "our DFT code", "energy_above_hull_meV_per_atom": 3, "magnetic_order": "none"}, "notes_on_the_results": {"notes": ["Charges from +1 to −1 were calculated, in a supercell of 80 atoms whose images lie 10.5 Å apart. There, at one mean-value k-point, away from Γ, VASP relaxed eleven defect structures with PBEsol, and then, with r²SCAN, the best at each charge that the defect held. A relaxation stops, often at its first step in the second functional, once it is predicted to gain under 4 meV more in the first or 8 meV in the second, and that gain is counted. One that runs out of steps may have up to 50 meV left. The size correction (after Kumagai and Oba) uses a static permittivity of 12.7 to 18.4 by axis. Of three sites it is on the one that is lowest at a charge of −1, by 0.20 and 0.21 eV in PBEsol. Its other charges were started only there, and on another site its levels may differ. Of the six sites that O has, only three were calculated.", "VASP then ran HSE06 on four of the defect's structures and on the perfect cell, with the atoms held. Those are the states that were stable in r²SCAN or might become so, and the hybrid hasn't tested any other charge. The valence-band top is the perfect cell's highest level, moved by r²SCAN's step from its k-point to the true top, and the gap of 4.0 eV is HSE06's by our DFT code. These values leave out spin–orbit coupling, which narrows the ground state's gap by 0.03 eV.", "As the Fermi level rises through the gap, the defect's charge goes from +1 to 0, then −1. (+1/0) lies 0.52 eV above the valence-band top and 3.53 eV below the conduction-band bottom. (0/−1) lies 1.31 eV above the valence-band top and 2.74 eV below the conduction-band bottom.", "Counting from the valence-band top, the study from r²SCAN's energies, in the same gap, has (+1/0) at 0.65 eV; (0/−1) at 1.27 eV.", "At a charge of −1, it has 1 V at 1.71 Å and 1 Zn at 1.92 Å, where O had 1 V at 1.71 Å and 1 Zn at 1.96 Å. At a charge of 0, with one unpaired electron and 64% of the atoms' spin on one N, it has 1 V at 1.80 Å and 1 Zn at 1.95 Å, where O had 1 V at 1.71 Å and 1 Zn at 1.96 Å. At a charge of +1, it has 1 V at 1.82 Å, 1 Zn at 2.01 Å and 1 Bi at 2.22 Å, where O had 1 V at 1.71 Å and 1 Zn at 1.96 Å, and lies 0.4 Å off the site.", "At a charge of −1, HSE06 leaves a force of 1.1 eV/Å, net of any in the perfect cell, on an atom, so that state might gain up to some tenths of an eV by relaxing.", "The remaining notes are on the crystal's structure and ground state.", "Without spin–orbit coupling, a wide gap in r²SCAN of an oxide of Bi is typically within about 10% of the measured edge of absorption."], "on_the_method": {"known_error": "Only two deep acceptors' levels were checked, which were 0.06 and 0.13 eV deeper than measured."}}, "run_times": {"this_property": ["Our DFT code, r²SCAN single point (20 atoms, 36 k-points): 10 s on 4 vCPUs (Intel Xeon Platinum 8488C).", "Our DFT code, HSE06 single point with band energies (20 atoms, 30 k-points, bands at 5 k-points): 3.4 min on 16 vCPUs (Intel Xeon).", "Our DFT code, r²SCAN single point with band energies (20 atoms, 80 k-points, bands at 4 k-points): 7 s on 16 vCPUs (Intel Xeon).", "Our DFT code, r²SCAN DFPT Γ-point phonons, permittivity and Born charges with their ground state (20 atoms, 36 k-points, further k-points of its own for the field's response): 37 s on 16 vCPUs (AMD EPYC).", "pydefect, finite-size charge corrections, 19 runs: 2 to 4 s each on 4 vCPUs, summing to 43 s.", "Its runs, timed or not, include those on the perfect crystal, and the semilocal search for the defect's structures."]}}